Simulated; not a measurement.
{"formula": "CdPd2PtO6", "space_group": "Cmmm", "property": "orbital make-up of the electronic states", "method": {"name": "r²SCAN, with Löwdin's projections of the states", "program": "our DFT code", "known_error": "In our tests on 61 crystals, our DFT code and VASP agreed within 0.05 eV on a centre and 1 point on a share nine times in ten, but another choice of orbitals often changes a share by 10 to 60% of itself, and typically moves a centre by 0.1 eV, or by 0.3 for an early metal's d and 0.7 for a metal's p."}, "notes": ["Our DFT code projects the states on free atoms' orbitals, made orthogonal by Löwdin's method, and our own script averages over energy, so counts and shares are approximate.", "A shell's centre is the mean energy of the middle 80% of its filled states, over all its element's atoms, and its marks are the means around their 10% and 90% points. Its count includes its share of the bonds, so a formally empty shell has one too.", "What a shell has below the lowest energy that is counted, as in the 2s bands of N, O and F, is left out, so its count can be short.", "In our tests against measurement (in arXiv:1505.05245 and arXiv:2007.11150), r²SCAN put the d states of Zn and Cd 1.6 to 3.2 eV too high.", "Energies are from the Fermi level, and states are counted down to −12 eV, or −17 for Cd 4d. A shell may have gaps between its marks, so its centre is a mean and needn't be a level. Weight in a distant band can pull a mark far out, and the centre too.", "Densities of states are of both spins, and are converged to about 5%, except beside narrow peaks and in dips. Those at the Fermi level are averaged over about 0.1 eV, so beside a steep edge they take in its tail.", "The rest of the states lies in shells that aren't named, such as most elements' outer s, or in no orbital, as between the atoms. Most metals' empty p shells aren't projected on, so their neighbours' counts and shares take in part of that weight.", "These states are calculated without spin–orbit coupling, which would split Pt 5d."], "caution": "The crystal's structure or ground state is in some doubt; see the notes after the results.", "structure": {"cell": {"a": 7.213, "b": 10.167, "c": 3.158}, "sites": [["Cd", "2a", 0, 0, 0], ["Pd", "4f", 0.25, 0.25, 0.5], ["Pt", "2b", 0.5, 0, 0], ["O", "4j", 0, 0.1636, 0.5], ["O", "8p", 0.2039, 0.3721, 0]], "relaxed_in": "r²SCAN", "starting_structure": "a calculated one from the Open Quantum Materials Database"}, "values": {"filled_shells": {"Cd 4d": {"electrons_per_atom": 9.9, "centre_eV": -7.51, "lower_mark_eV": -8.1, "upper_mark_eV": -5.6}, "Pd 4d": {"electrons_per_atom": 8.0, "centre_eV": -4.43, "lower_mark_eV": -7.5, "upper_mark_eV": -1.9}, "Pt 5d": {"electrons_per_atom": 8.1, "centre_eV": -3.22, "lower_mark_eV": -7.3, "upper_mark_eV": -0.9}, "O 2p": {"electrons_per_atom": 4.9, "centre_eV": -4.58, "lower_mark_eV": -7.7, "upper_mark_eV": -1.6}}, "states_at_the_fermi_level_per_eV_per_atom": 0.12, "mean_states_per_eV_per_atom_in_ranges_from_the_fermi_level": {"−1.5 to 0 eV": 0.35, "−0.3 to 0 eV": 0.097, "0 to 0.3 eV": 0.24, "0 to 1.5 eV": 0.39}, "shares_at_the_fermi_level_percent": {"Pt 5d": 32, "O 2p": 31, "Pd 4d": 27, "the rest": 9}, "states_at_the_fermi_level_per_eV_per_atom_of_its_element": {"Cd 4d": 0.004, "Pd 4d": 0.16, "Pt 5d": 0.37, "O 2p": 0.06}}, "ground_state": {"method": "r²SCAN", "program": "our DFT code", "energy_above_hull_meV_per_atom": 36, "magnetic_order": "none"}, "notes_on_the_results": {"notes": ["Within 1.5 eV of the Fermi level the density of states, per eV and atom and averaged over about 0.1 eV, is highest (0.70) at the lower end of that range. Within 1.5 eV of the Fermi level it is lowest (0.075) at −0.30 eV.", "The remaining notes are on the crystal's structure and ground state.", "The ground state's bands, in r²SCAN, touch or overlap only slightly, and that functional can close a real gap.", "Spin–orbit coupling takes the ground state's density of states at the Fermi level from 0.12 to 0.15 per eV per atom."]}, "run_times": {"this_property": ["Our DFT code, r²SCAN single point with density of states (10 atoms, 396 k-points, 2,541-point k-mesh for the density of states): 14 s on 16 vCPUs (AMD EPYC)."]}}